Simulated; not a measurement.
{"material": "amorphous Zr₈₁Ba₁₉ oxide", "nominal_atomic_percent": {"Ba": 6.76, "O": 64.41, "Zr": 28.83}, "how_its_cells_were_made": "The learned potential PET-MAD-S 1.6 cooled 6 melts of about 101 atoms (starting temperature 3800 to 4300 K) at 84 to 94 K/ps, with its pressure corrected to DFT's, to 45% of their starting temperature, and then to 300 K in a few ps. VASP, in r²SCAN+rVV10 without spin, then relaxed each glass's atoms and volume at 0 K. Springs kept the hot anions from pairing. So fast a quench leaves more disorder than a real glass has, and the composition may really crystallise or unmix.", "cell": "Number 3 of 6. One cell's values scatter about the glass's.", "atoms_in_the_cell": {"Ba": 7, "O": 65, "Zr": 29}, "structure": {"method": "A learned potential's quench, last relaxed in r²SCAN+rVV10 by our DFT code.", "cubic_cell_side_angstrom": 11.174, "positions_angstrom": {"Ba": [[9.79, 3.08, 3.59], [6.5, 1.11, 5.57], [7.42, 9.48, 0.43], [6.86, 8.4, 5.71], [2.29, 1.9, 3.94], [2.67, 4.52, 1.63], [2.38, 6.28, 8.83]], "O": [[5.16, 0.85, 1.81], [10.56, 0.06, 1.94], [8.2, 0.67, 1.8], [0.12, 6.62, 7.32], [10.13, 2.56, 9.85], [11.1, 9.81, 4.13], [5.72, 2.19, 10.86], [3.09, 2.54, 10.57], [2.97, 0.06, 9.21], [7.33, 3.1, 8.6], [3.6, 2.42, 6.0], [2.29, 9.38, 10.9], [2.72, 8.92, 7.87], [3.3, 3.78, 8.18], [4.51, 8.65, 4.4], [2.4, 9.03, 2.36], [4.89, 9.37, 1.2], [9.95, 0.83, 7.42], [7.2, 2.79, 3.49], [4.27, 7.82, 9.89], [0.22, 4.14, 5.6], [7.12, 5.88, 2.56], [2.54, 0.52, 1.34], [9.01, 11.15, 4.99], [7.28, 11.12, 7.74], [9.04, 8.81, 9.7], [6.58, 7.24, 11.08], [1.77, 6.19, 3.56], [4.05, 4.4, 4.12], [9.53, 5.99, 10.19], [6.14, 3.7, 5.88], [8.57, 8.47, 3.0], [5.49, 10.83, 10.08], [2.05, 8.15, 5.09], [8.92, 8.69, 7.13], [1.92, 6.72, 0.65], [4.35, 6.62, 2.14], [4.25, 5.17, 10.83], [8.39, 2.94, 0.54], [3.68, 11.14, 4.32], [0.83, 4.81, 10.54], [4.95, 1.83, 8.38], [10.57, 6.98, 4.46], [8.79, 2.89, 5.97], [9.61, 4.3, 7.97], [8.41, 0.35, 10.14], [4.75, 10.3, 6.82], [10.14, 5.8, 1.89], [11.11, 8.46, 1.47], [0.35, 7.88, 9.7], [1.9, 0.1, 6.44], [5.42, 6.16, 5.19], [7.88, 6.23, 8.01], [1.11, 2.35, 8.25], [6.12, 8.43, 8.18], [0.19, 11.06, 10.52], [6.74, 10.36, 3.6], [8.16, 5.38, 4.88], [5.52, 3.89, 1.92], [2.83, 5.84, 6.11], [11.07, 9.83, 7.71], [5.28, 5.25, 8.08], [0.24, 2.42, 0.96], [6.74, 4.79, 10.39], [0.08, 1.61, 5.24]], "Zr": [[0.95, 2.91, 10.31], [4.91, 3.72, 9.57], [1.28, 9.78, 9.12], [7.87, 4.46, 6.75], [9.75, 1.26, 0.36], [4.54, 9.56, 8.72], [6.71, 2.18, 1.62], [9.73, 7.32, 8.43], [0.8, 5.99, 5.6], [10.57, 2.72, 7.02], [4.88, 10.2, 2.99], [4.23, 4.36, 6.35], [6.75, 1.18, 9.18], [1.07, 10.34, 1.12], [3.69, 6.76, 4.26], [9.05, 10.32, 8.37], [2.96, 1.66, 7.74], [0.82, 8.11, 3.34], [9.03, 10.44, 3.22], [3.49, 8.0, 0.68], [6.21, 6.73, 9.16], [8.95, 6.55, 3.27], [5.9, 5.67, 0.93], [11.11, 6.7, 0.23], [6.16, 4.55, 3.9], [4.01, 0.8, 11.16], [3.14, 9.78, 5.78], [10.94, 10.94, 5.89], [8.72, 4.12, 9.9]]}}, "density": {"method": "The volume that VASP's r²SCAN+rVV10 gave after the learned potential's quench.", "known_error": "It was 4% from the measured density (root mean square) in 45 oxide glasses and dense films.", "g_per_cm3": 5.53}, "thermal_conductivity": {"method": "Calculated by the harmonic theory of Allen and Feldman, in r²SCAN+rVV10 without spin, by our plane-wave PAW DFT code. That relaxed the cell's atoms again at its volume, to 0.003 eV/Å, and found its force constants by perturbation theory, at 500 eV and Γ. They were interpolated to 4×4×4 wavevectors, with the long-ranged forces of the Born charges. A mode's diffusivity sums its couplings to the others by the heat flux, and we gave that sum's delta function a Gaussian's standard deviation of 1 meV, which is four spacings of the lower half of the modes. The modes have Bose–Einstein statistics, and the structure is frozen at every temperature. Anharmonicity, the long free paths of sound waves, any electrons' heat and a film's interfaces are left out.", "known_error": "It usually reads low, and it failed its check on films. For about 55 bulk oxide glasses at room temperature, it gave a median 0.8 of the measured value, and 0.65 to 1.1 for eight in ten. About a quarter of those were measured as diffusivities, which we multiplied by our own heat capacities. For 19 oxide and nitride films the median was 0.8 too, but that range was 0.5 to 1.6, and it predicted the changes between one laboratory's films no better than assuming none. In–Zn and In–Ga–Zn oxides read 0.45 to 0.75, and no oxide of Hf or Zr could be checked. Other temperatures are nearly unchecked, and the cold values can be much lower still, as Si₃N₄'s was at 100 K.", "at_300_k_w_per_m_k": 0.86, "along_x_y_and_z_at_300_k_w_per_m_k": [0.886, 0.859, 0.837], "by_temperature_w_per_m_k": {"100 K": 0.44, "150 K": 0.608, "200 K": 0.725, "250 K": 0.805, "300 K": 0.86, "400 K": 0.927, "500 K": 0.963, "600 K": 0.984}}, "dielectric_response": {"method": "Perturbation theory in r²SCAN+rVV10 by our DFT code, on a shifted 2×2×2 mesh, with the ions' part from the harmonic modes at Γ. One soft mode can dominate that part in a cell.", "known_error": "These weren't themselves checked against measurements. In 356 oxide cells both constants were a median 2% above those of a method in VASP, whose static constant erred by about 25% against measured oxides. That one was 1.6 to 1.8 times too high for five of nine films with much La or Zr, and only 0.4 to 0.6 of the four highest measured constants, those of Nb₂O₅, SrTa₂O₆, LaLuO₃ and a bismuth borate.", "electronic_dielectric_constant": 4.41, "static_dielectric_constant": 23.9, "mean_born_charges_e": {"Ba": 2.87, "O": -2.57, "Zr": 5.06}}, "run_times": ["r²SCAN+rVV10 relaxation, perturbation theory with a field and Allen–Feldman sums in our DFT code (101 atoms): 576 s on 16 vCPUs (AMD EPYC)."]}